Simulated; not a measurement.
{"formula": "Ti3NS3", "space_group": "P2_1/m", "property": "orbital make-up of the electronic states", "method": {"name": "r²SCAN, with Löwdin's projections of the states", "program": "our DFT code", "known_error": "In our tests on 61 crystals, our DFT code and VASP agreed within 0.05 eV on a centre and 1 point on a share nine times in ten, but another choice of orbitals often changes a share by 10 to 60% of itself, and typically moves a centre by 0.1 eV, or by 0.3 for an early metal's d and 0.7 for a metal's p."}, "notes": ["Our DFT code projects the states on free atoms' orbitals, made orthogonal by Löwdin's method, and our own script averages over energy, so counts and shares are approximate.", "A shell's centre is the mean energy of the middle 80% of its filled states, over all its element's atoms, and its marks are the means around their 10% and 90% points. Its count includes its share of the bonds, so a formally empty shell has one too.", "What a shell has below the lowest energy that is counted, as in the 2s bands of N, O and F, is left out, so its count can be short.", "Energies are from the Fermi level, and states are counted down to −12 eV. A shell may have gaps between its marks, so its centre is a mean and needn't be a level. Weight in a distant band can pull a mark far out, and the centre too.", "Densities of states are of both spins, and are converged to about 5%, except beside narrow peaks and in dips. Those at the Fermi level are averaged over about 0.1 eV, so beside a steep edge they take in its tail.", "The rest of the states lies in shells that aren't named, such as most elements' outer s, or in no orbital, as between the atoms. Most metals' empty p shells aren't projected on, so their neighbours' counts and shares take in part of that weight."], "structure": {"cell": {"a": 6.766, "b": 3.298, "c": 9.441, "beta": 90.76}, "sites": [["Ti", "2e", 0.0936, 0.25, 0.3909], ["Ti", "2e", 0.1195, 0.25, 0.8402], ["Ti", "2e", 0.6827, 0.25, 0.3784], ["N", "2e", 0.1181, 0.25, 0.6194], ["S", "2e", 0.1322, 0.25, 0.1287], ["S", "2e", 0.6249, 0.25, 0.6257], ["S", "2e", 0.6303, 0.25, 0.1311]], "relaxed_in": "r²SCAN", "starting_structure": "a calculated one from the Alexandria database"}, "values": {"filled_shells": {"Ti 3d": {"electrons_per_atom": 2.6, "centre_eV": -3.16, "lower_mark_eV": -6.0, "upper_mark_eV": -0.4}, "N 2p": {"electrons_per_atom": 4.2, "centre_eV": -5.56, "lower_mark_eV": -6.7, "upper_mark_eV": -4.3}, "S 3p": {"electrons_per_atom": 4.6, "centre_eV": -3.88, "lower_mark_eV": -5.9, "upper_mark_eV": -1.9}}, "states_at_the_fermi_level_per_eV_per_atom": 0.45, "mean_states_per_eV_per_atom_in_ranges_from_the_fermi_level": {"−1.5 to 0 eV": 0.3, "−0.3 to 0 eV": 0.28, "0 to 0.3 eV": 0.48, "0 to 1.5 eV": 0.77}, "shares_at_the_fermi_level_percent": {"Ti 3d": 85, "S 3p": 10, "N 2p": 2, "the rest": 4}, "states_at_the_fermi_level_per_eV_per_atom_of_its_element": {"Ti 3d": 0.89, "N 2p": 0.067, "S 3p": 0.1}}, "ground_state": {"method": "r²SCAN", "program": "our DFT code", "energy_above_hull_meV_per_atom": 94, "magnetic_order": "none"}, "notes_on_the_results": {"notes": ["Within 1.5 eV of the Fermi level the density of states, per eV and atom and averaged over about 0.1 eV, is highest (1.59) at the upper end of that range. Within 1.5 eV of the Fermi level it is lowest (0.18) at −0.25 eV."]}, "run_times": {"this_property": ["Our DFT code, r²SCAN single point with density of states (14 atoms, 264 k-points, 1,400-point k-mesh for the density of states): 43 s on 16 vCPUs (AMD EPYC)."]}}